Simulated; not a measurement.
{"formula": "FeNi2InN", "space_group": "P4/mmm", "property": "electric field gradients and quadrupole couplings", "method": {"name": "r²SCAN", "program": "our DFT code", "known_error": "In our tests on 74 crystals, none a known magnet or with a U, 83 quadrupole couplings lay typically 10% from the measured ones, but small ones can be far off, and in four salts with nearly degenerate d orbitals Fe's Mössbauer splittings were mostly 1.6 to 3 times too large."}, "notes": ["The gradients are for atoms at rest. Vzz is the tensor's principal value of largest size. A coupling is the size of eQVzz/h, for the isotope's tabulated quadrupole moment Q (Stone, IAEA, INDC(NDS)-0833, 2021).", "Spin–orbit coupling is left out, which can move the gradients at and beside In. In our tests it moved some heavy elements' by next to nothing, and Bi's in Bi₂Se₃ by over half.", "The gradient at Ni is less sure than the known error says. In our repeats of gradients over 0.3 × 10²¹ V/m² that passed our other checks, our DFT code's and VASP's sizes differed by over a quarter at 17 of 48 sites of Ni and 12 of 44 of Ir, against 4% of all others.", "The gradients are those of the magnetic state, whose order, uneven filling of the orbitals or slight distortion can give a site a gradient or an asymmetry that the structure's symmetry forbids. Where it makes a site's atoms differ, the largest is given. An NQR line leaves out the hyperfine field of that order, which would split it.", "The remaining notes are on the crystal's structure and ground state.", "r²SCAN can give a metal moments that are too large, or that the real one lacks, and can choose the wrong order."], "caution": "Some of these results are doubtful; see the notes after them.", "values": {"sites": {"Fe": {"Vzz_1e21_V_per_m2": -2.94, "asymmetry": 0.0}, "Ni": {"Vzz_1e21_V_per_m2": 3.25, "asymmetry": 0.31, "isotope": "61Ni", "quadrupole_coupling_size_MHz": 12.7, "highest_NQR_line_MHz": 6.47}, "In": {"Vzz_1e21_V_per_m2": 3.79, "asymmetry": 0.0, "Vzz_axis": "along c", "isotope": "115In", "quadrupole_coupling_size_MHz": 70.7, "highest_NQR_line_MHz": 11.8}, "N": {"Vzz_1e21_V_per_m2": -1.46, "asymmetry": 0.0, "isotope": "14N", "quadrupole_coupling_size_MHz": 0.723, "highest_NQR_line_MHz": 0.542}}}, "structure": {"cell": {"a": 3.877, "c": 3.838}, "sites": [["Fe", "1a", 0, 0, 0], ["Ni", "2e", 0, 0.5, 0.5], ["In", "1c", 0.5, 0.5, 0], ["N", "1b", 0, 0, 0.5]], "relaxed_in": "r²SCAN", "starting_structure": "a calculated one from the Alexandria database"}, "ground_state": {"method": "r²SCAN", "program": "our DFT code", "energy_above_hull_meV_per_atom": 49, "magnetic_order": "ferromagnetic"}, "notes_on_the_results": {"notes": ["By Löwdin's projections, In's p orbital along the axis of Vzz holds 0.83 electrons, and the two across it 0.88 each on average. These counts move charge from anions to cations, so they compare only between sites with like neighbours, and to about 0.03 electron. In our tests an imbalance of under 0.2 electron followed the gradient poorly.", "At Fe, Ni and N, a coarser mesh of k-points may change the gradient by up to a quarter, or by 0.04 × 10²¹ V/m² where it is small."]}, "run_times": {"this_property": ["Our DFT code, r²SCAN single point with electric field gradients (5 atoms, 6,750 k-points, spin-polarised): 50 s on 16 vCPUs (AMD EPYC).", "Our DFT code, r²SCAN single point with electric field gradients (5 atoms, 3,168 k-points, spin-polarised): 86 s on 4 vCPUs (AMD EPYC).", "Our DFT code, r²SCAN single point (5 atoms, 1,568 k-points, spin-polarised): 47 s on 4 vCPUs (AMD EPYC).", "Together these used 22 vCPU-minutes."]}}